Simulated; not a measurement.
{"material": "amorphous In₇₇Sn₁₇Ga₆ oxide", "family": "amorphous oxide semiconductors", "design": {"base": "In", "second": "Sn", "second_percent": 17, "third": "Ga", "third_percent": 6, "fourth": null, "fourth_percent": 0}, "nominal_atomic_percent": {"Ga": 2.32, "In": 29.79, "O": 61.32, "Sn": 6.58}, "method": "One cell of this glass, which learned potentials quenched from the melt and DFT then relaxed. One cell's values scatter about the glass's. Springs kept the hot anions from pairing. So fast a quench leaves more disorder than a real glass has, and the composition may really crystallise or unmix. VASP then calculated the cells in r²SCAN+rVV10 at one k-point, without spin. A cell counts as relaxed if no force is over 0.15 eV/Å. A learned potential proposes how the ions follow a strain or a field, and directions in which it slides are pinned. That can leave one cell's modulus a fifth too high. The moduli are Voigt's averages, an upper bound. Neighbours are counted within 1.32 times the cation's usual distance to its three nearest anions, and their means are over the cations. The mean bond length averages each kind of bond's median. The formation energy is from the elements' crystals and molecules, whose runs had their own cutoff and k-meshes, with no correction. The electrons' responses are plain r²SCAN's. The spectrum is of independent electrons on a finer mesh, with the empty bands raised by HSE06's shift. Tauc's line is fitted where α is 30,000 to 200,000 per cm, and no gap is given where it ends well below the cells' lowest transitions. The index is at 633 nm, from ε∞ in a finite field, with that spectrum's dispersion.", "check_against_measurements": {"summary": "Against measurements on dense films and bulk glasses of oxides and oxynitrides, this method's mean error, and its root-mean-square error in a change, were: density 1% low and 5% (45 cases); Young's modulus 18% low and 21% (29 cases); index 1% high and 3% (34 cases); dielectric constant κ 3% low and 37% (76 cases); Tauc gap 13% low and 23% (31 cases, and 1 with no value). Over amorphous materials of all sorts, they were 1% high and 2% for 50 bond lengths, and 1% high and 13% for 53 coordination numbers. No formation energy or thermal conductivity was compared.", "properties": {"density": {"bar": "met", "least_change_taken_as_resolved": "12%"}, "Young's modulus": {"bar": "missed, with an error in a change of 21% (23% among films), against a bar of 11% and 64% for predicting no change", "least_change_taken_as_resolved": "26%"}, "refractive index": {"bar": "missed, with an error in a change of 4.1% among films, against a bar of 3.5% and 19% for predicting no change", "least_change_taken_as_resolved": "7%"}, "dielectric constant κ": {"bar": "missed, with an error in a change of 37% (45% among films), against a bar of 15% and 90% for predicting no change", "least_change_taken_as_resolved": "57%"}, "mean bond length": {"bar": "missed, with an error in a change of 2.7% among films, against a bar of 2% and 22% for predicting no change", "least_change_taken_as_resolved": "4%"}, "mean coordination number": {"bar": "missed, with an error in a change of 13% (15% among films), against a bar of 10% and 69% for predicting no change", "least_change_taken_as_resolved": "17%"}}}, "atoms_in_the_cell": {"Ga": 3, "In": 31, "O": 63, "Sn": 6}, "density_g_per_cm3": 6.691, "youngs_modulus_gpa": 112.178, "mean_coordination": 5.45, "mean_bond_length_angstrom": 2.125, "formation_energy_ev_per_atom": -1.792, "bulk_modulus_gpa": 111.608, "shear_modulus_gpa": 42.094, "failures": [], "structure_from_the_learned_potential": {"cubic_cell_side_angstrom": 11.099, "positions_angstrom": {"Ga": [[8.734, 1.145, 6.292], [3.015, 5.296, 5.437], [5.651, 10.581, 1.666]], "In": [[5.358, 2.805, 6.653], [2.938, 0.688, 0.743], [1.977, 4.031, 8.545], [4.752, 3.404, 10.187], [4.518, 6.377, 8.055], [6.284, 5.463, 4.857], [6.885, 1.989, 4.028], [0.442, 9.984, 10.761], [7.731, 4.242, 9.397], [0.321, 4.674, 3.778], [8.775, 10.604, 3.308], [0.269, 1.185, 2.882], [1.519, 2.527, 5.677], [1.149, 8.873, 2.649], [10.429, 1.917, 8.96], [9.974, 6.716, 1.463], [8.381, 10.158, 0.064], [3.629, 3.371, 2.531], [9.022, 4.411, 6.4], [0.694, 10.314, 5.564], [6.01, 10.353, 6.845], [0.82, 4.018, 0.7], [9.827, 9.559, 8.021], [1.75, 8.142, 7.711], [10.49, 6.517, 9.221], [9.766, 7.413, 5.01], [2.304, 6.578, 10.625], [3.816, 0.54, 4.466], [3.837, 6.64, 2.1], [6.708, 8.142, 3.347], [6.954, 7.432, 10.876]], "O": [[1.627, 2.322, 1.727], [3.572, 1.617, 6.435], [4.696, 8.433, 2.923], [9.161, 2.558, 7.376], [6.656, 3.747, 0.087], [9.862, 10.986, 9.721], [4.687, 10.013, 5.353], [10.972, 2.723, 4.374], [4.868, 2.395, 4.252], [1.751, 0.801, 4.52], [10.159, 0.061, 6.748], [6.073, 3.35, 8.524], [3.348, 2.478, 8.996], [8.893, 7.837, 8.978], [4.685, 4.901, 6.298], [3.168, 7.136, 6.544], [0.342, 8.625, 9.202], [6.788, 1.11, 6.352], [10.431, 5.473, 5.371], [6.723, 11.09, 3.147], [0.546, 3.396, 9.885], [2.313, 7.861, 1.19], [7.886, 9.444, 7.027], [4.443, 10.195, 0.252], [8.761, 1.234, 4.487], [7.188, 3.704, 5.487], [7.034, 9.021, 1.407], [1.211, 10.657, 1.472], [5.506, 6.358, 0.776], [2.149, 9.157, 4.439], [1.367, 6.195, 8.641], [6.54, 6.224, 8.959], [2.023, 0.127, 9.987], [2.696, 5.009, 1.132], [10.978, 7.221, 3.214], [5.744, 7.432, 5.188], [9.947, 8.856, 0.726], [4.083, 0.23, 2.46], [6.9, 0.543, 0.393], [10.953, 8.435, 6.454], [8.266, 5.977, 0.457], [3.647, 5.14, 9.511], [9.426, 0.813, 1.637], [1.053, 1.868, 7.665], [5.154, 4.881, 2.963], [0.227, 6.122, 11.067], [10.439, 4.624, 2.006], [4.24, 2.396, 0.801], [7.601, 3.221, 2.436], [10.817, 10.324, 3.667], [3.424, 7.967, 9.37], [1.845, 4.401, 6.548], [8.958, 2.71, 10.312], [4.656, 10.977, 8.391], [9.317, 5.042, 8.397], [2.041, 10.18, 7.205], [6.822, 9.211, 9.845], [3.045, 6.525, 4.059], [8.041, 6.422, 6.187], [8.458, 8.768, 4.179], [5.471, 8.364, 7.774], [7.555, 6.165, 3.198], [2.366, 3.997, 4.1]], "Sn": [[2.743, 0.742, 8.165], [6.799, 5.014, 1.71], [8.025, 2.112, 0.834], [4.804, 9.425, 9.597], [7.377, 7.599, 7.662], [3.882, 8.228, 4.849]]}}, "structure_relaxed_by_dft": {"cubic_cell_side_angstrom": 11.085, "positions_angstrom": {"Ga": [[8.723, 1.137, 6.284], [3.002, 5.3, 5.44], [5.647, 10.575, 1.662]], "In": [[5.347, 2.804, 6.663], [2.93, 0.694, 0.741], [1.97, 4.029, 8.542], [4.75, 3.407, 10.173], [4.52, 6.361, 8.042], [6.275, 5.453, 4.85], [6.873, 1.982, 4.034], [0.442, 9.97, 10.754], [7.737, 4.252, 9.399], [0.32, 4.674, 3.764], [8.767, 10.58, 3.301], [0.263, 1.182, 2.882], [1.518, 2.526, 5.662], [1.143, 8.86, 2.641], [10.42, 1.904, 8.95], [9.953, 6.705, 1.458], [8.372, 10.152, 0.065], [3.63, 3.362, 2.53], [9.016, 4.397, 6.388], [0.693, 10.301, 5.56], [6.001, 10.34, 6.838], [0.805, 4.012, 0.702], [9.811, 9.542, 8.019], [1.748, 8.131, 7.702], [10.474, 6.513, 9.211], [9.764, 7.401, 5.001], [2.301, 6.57, 10.607], [3.811, 0.54, 4.456], [3.836, 6.627, 2.09], [6.701, 8.149, 3.351], [6.951, 7.427, 10.844]], "O": [[1.62, 2.323, 1.729], [3.569, 1.613, 6.417], [4.688, 8.417, 2.915], [9.146, 2.551, 7.377], [6.649, 3.74, 0.094], [9.847, 10.969, 9.715], [4.671, 9.996, 5.352], [10.947, 2.725, 4.367], [4.855, 2.406, 4.235], [1.742, 0.799, 4.506], [10.155, 0.061, 6.754], [6.087, 3.347, 8.522], [3.365, 2.484, 8.96], [8.866, 7.824, 8.97], [4.679, 4.889, 6.3], [3.164, 7.124, 6.533], [0.342, 8.61, 9.2], [6.772, 1.11, 6.338], [10.421, 5.464, 5.363], [6.71, 11.063, 3.166], [0.564, 3.356, 9.885], [2.308, 7.85, 1.184], [7.884, 9.442, 7.01], [4.43, 10.186, 0.247], [8.761, 1.225, 4.475], [7.177, 3.695, 5.483], [7.032, 9.014, 1.404], [1.212, 10.648, 1.472], [5.5, 6.354, 0.759], [2.142, 9.145, 4.436], [1.362, 6.18, 8.623], [6.536, 6.214, 8.941], [2.012, 0.131, 9.97], [2.693, 4.997, 1.138], [10.968, 7.201, 3.206], [5.74, 7.424, 5.192], [9.933, 8.833, 0.73], [4.076, 0.24, 2.454], [6.887, 0.556, 0.399], [10.939, 8.415, 6.458], [8.257, 5.961, 0.433], [3.648, 5.138, 9.505], [9.417, 0.8, 1.628], [1.049, 1.867, 7.648], [5.153, 4.883, 2.957], [0.228, 6.104, 11.055], [10.397, 4.608, 2.001], [4.234, 2.397, 0.791], [7.59, 3.22, 2.443], [10.802, 10.292, 3.668], [3.413, 7.959, 9.353], [1.828, 4.399, 6.547], [8.969, 2.716, 10.313], [4.641, 10.967, 8.382], [9.319, 5.033, 8.379], [2.036, 10.168, 7.203], [6.81, 9.223, 9.831], [3.037, 6.519, 4.044], [8.032, 6.404, 6.167], [8.449, 8.757, 4.191], [5.466, 8.358, 7.762], [7.557, 6.17, 3.184], [2.364, 3.99, 4.096]], "Sn": [[2.738, 0.747, 8.153], [6.793, 5.013, 1.704], [8.023, 2.117, 0.84], [4.792, 9.413, 9.584], [7.368, 7.589, 7.628], [3.874, 8.218, 4.839]]}}, "run_times": ["melt and quench on the learned potential PET-MAD-S 1.6 (with VASP's single points, to correct its pressure), 6 runs (98 to 103 atoms): 3,387 to 6,284 s each on 16 vCPUs (AMD EPYC, Intel Xeon).", "r²SCAN+rVV10 relaxation in VASP, 6 runs (98 to 103 atoms): 788 to 6,533 s each on 16 vCPUs (AMD EPYC, Intel Xeon).", "r²SCAN response to a field in VASP, 4 runs (98 to 101 atoms): 2,077 to 3,343 s each on 16 vCPUs (AMD EPYC, Intel Xeon).", "r²SCAN+rVV10 force constants in VASP, 4 runs (98 to 101 atoms): 1,588 to 1,955 s each on 16 vCPUs (AMD EPYC, Intel Xeon).", "r²SCAN+rVV10 elastic constants in VASP, 6 runs (98 to 103 atoms): 2,920 to 4,259 s each on 16 vCPUs (AMD EPYC).", "HSE06 levels in VASP, 4 runs (98 to 101 atoms): 399 to 602 s each on 16 vCPUs (AMD EPYC).", "r²SCAN optical spectrum in VASP, 4 runs (98 to 101 atoms): 1,588 to 2,655 s each on 16 vCPUs (AMD EPYC)."]}